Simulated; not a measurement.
{"film": "Co", "face": "Co(0001)", "precursor": "CoCl2", "co_reactants": ["HCHO"], "about": "A calculated cycle of thermal atomic layer deposition (ALD), in growth on one face of the film itself, so it says nothing of nucleation on another material. Its values are calculated, and use a measurement only where they say so. The precursor and the process may never have been tried, and volatility wasn't calculated. * marks an adsorbed species, (g) a gas and (s) a solid. Formulas show which atoms are joined, and no multiple bonds.", "caveat": "In rev-vdW-DF2's tests of this slab with Cl, CO and an adatom, a finer k-mesh than the energies' moved an energy of adsorption by up to 0.02 eV (1.2%), a wider cell (where the site was the same) by 0.01 eV (0.7%), and more held layers by 0.02 eV (0.9%), where the percentages are of those energies' mean size. r²SCAN+rVV10 makes the clean slab a stronger magnet than rev-vdW-DF2 does (1.80 μB an atom against 1.67), and can stand apart on it: counted from CH₄ and H₂, it puts a C atom 0.67 eV higher, against at most 0.13 on the pure metals without spin.", "series": ["Thermal ALD on Co(0001) with HCHO, in which the metal's precursor changes", "Thermal ALD on Co(0001) from CoCl2, in which the co-reactant changes", "Thermal ALD from CoCl2 and HCHO, in which the film or its face changes"], "conditions": "CoCl2 at 10 Pa for 2 s, then HCHO at 100 Pa for 10 s, each followed by 5 s in vacuum. Single CoCl2 units are in equilibrium with larger molecules, which are taken to land as such units with no barrier.", "method": {"slab": "The slab was cut from the crystal at rev-vdW-DF2's lattice (a = 2.478, c = 4.003 Å), and is 6.0 Å thick, with its lowest 50% of atoms held. It's a magnet in rev-vdW-DF2, with up to 1.7 μB on an atom, and the learned potentials that proposed its structures take no spin.", "dft": "Plane-wave PAW DFT in our DFT code. Each adsorbed fragment and each step was calculated alone on a slab about 11 to 14 Å wide. Learned potentials proposed poses and paths, and rev-vdW-DF2 gave the structures and the adsorbates' harmonic vibrations. r²SCAN+rVV10, optB88-vdW and RPBE are single points on those. optB88-vdW is close kin to rev-vdW-DF2, so their agreement shows little. RPBE has no dispersion, and can leave a molecule unbound on those structures, which acts as a false barrier to its landing, so its kinetics means little for bulky precursors.", "network": "The steps were listed by rule: the loss of each ligand, the scissions of small fragments, chosen transfers of H and of ligands, and the ways to volatile products. A step outside that list may be faster. A metal complex or silane that any of our cycles doses is taken only in the pose in which it lands, even where a step makes it on the face. Some have a form that is lower by 0.2 to about 2 eV, so such a step can be far too slow. No step here joins C* to C2*, which can matter. ", "rates": "Harmonic transition-state theory, on the adsorbates' own modes less a saddle's lowest, with those under 50 cm⁻¹ raised to that, and ideal gases with their full entropy. There's no tunnelling, and equivalent paths count once. Diffusion and a molecule's landing in its adsorbed state are assumed to have no barrier. An atom joins or leaves a solid, with no barrier, as a bare adatom. On a flat face a lone one usually lies well above the solid, so the last ligand may leave more easily at a real step or island. A metal atom can also do so with one of the face's O, as at a kink, and in a further run with one halogen. Either can give etching, which may or may not be real. Where DFT's layers of a compound film's own elements, or of Al or Zn, gather into islands, atoms also pass straight between those and the solids, which can speed etching as well as growth, though a step's values are a lone adatom's. Other atoms first have to leave theirs.", "simulation": "Our own mean-field rate equations, with 15 sites a nm² and nothing fitted to measurements, ran from the clean face for up to 100 cycles. Residues can go on building up for thousands, so even a growth that isn't marked as still changing may later fall, or stop. By-products never return, one with a metal, Si or B but no C or H leaves no faster than its vapour pressure in that functional allows (where it isn't also a reactant, and the calculated solids and 100 Pa of O2 can make it up; RPBE's is often many powers of ten above the others', and can give false etching), and the face keeps its structure. In a cycle, residues stay on top and block the face, and a solid that their chemical potentials favour is only noted. The precursor was also run by itself, on the steps that all its cycles on this face share, and once more with its metal's carbides, nitrides, oxides and phosphides free to grow and one atomic layer of the film within reach. Any carbon of its own can also become graphite, with no barrier, in a third such run, and in no other. In those three its own O, and its N except on a nitride, are crowded as its other fragments are. No other solid has a surface of its own, so the model can miss the growth of an oxide that ends a real window. The cycles ended sooner only where they repeated exactly, or were very slow to integrate. Any others are marked as still changing if their deposit varied by over 5% plus 0.005 atoms a nm² in the last 30, unless they swing. A swing's mean can depend on the time steps. Bare foreign adatoms that are under 1e-20 a site name no solid, unless the face also holds islands of them, or bare carbon chains.", "crowding": "A fragment's binding weakens as in DFT's layers of it, or of one with the same two or more atoms other than H, and steeply beyond the densest, which a small cell can make too sharp for a large ligand. Any other, and NH3, is raised by the layer's spreading pressure times its van der Waals footprint, and if it's volatile by at most its binding. Any attraction in DFT's layers is left out, unless single atoms gather into islands. A gas with a calculated vapour pressure counts as volatile above 1e-4 Pa, a sharp switch that can itself start or stop the growth. Only this cycle's own layers lend their curves, so another cycle on this face may crowd the same fragment differently. A molecule that may lie on top of the layer takes almost no room, so one that evaporates slowly can pile up past a layer. A metal complex's saddle is raised as its reactants are, and any other by the mean of its two sides. There are no hydrogen bonds between unlike species, so NH3 and H2O are hindered too much. In 5678 of our rev-vdW-DF2 calculations of a fragment or a saddle in a layer of another, made after this rule was chosen, the mean rise was 0.52 eV, and 0.80 eV by this rule, whose mean error was 0.50 eV (77% of the rises' mean size). 40% of those layers were of O, CO, Cl or F, and 75% on pure metals. A full layer can jam, since a step's products need their whole size in it, which can give a false lack of growth. Growth can be very sensitive to those sizes: making one residue 7% smaller cut one cycle's a hundredfold, and giving fragments that differ only in H their own sizes, in place of one, moved some onsets by over 200 K, in several functionals alike. The model also assumes that H crowds only H, that bare metal atoms crowd only each other, that a co-reactant's own O, N, halogen, Si, B, Al or Zn species crowd only each other (but for O beside a halide or oxide precursor), and that all the rest crowd each other. In DFT's layers those groups do crowd each other. The assumption stands in for a real layer's defects and for reactions on top of it, so the groups' amounts can add up to more than a real face holds. One further run has a single group."}, "checks_against_measurements": ["This model missed our pass mark against published processes (70% of each outcome right, and temperatures within 50 K, better than guessing their median and 75% in order). So did an earlier version, whose cases guided its changes. It ran at its own doses, on flat faces, and is fitted to no case, but wasn't built blind to any. Growth counted, self-limited or not, at any temperature that the paper tried, unless one foreign solid stayed favoured. The figures are rev-vdW-DF2's. Its new cases are too few for a pass. Of 6 processes that grew the metal, it grew it in 3, but all of those are just old cases with one more dose. In 6 that grew an oxide or a nitride, it grew no metal, but nothing else either. For 7 precursors, its temperatures of decomposition were a mean 219 K from the published ones (42% of the absolute temperature; +162 K with its sign), or 120 K (23%; +40 K) if their carbon can become graphite, against 85 K for guessing their median. Many of the published ones are only upper bounds, and one is disputed. On the old cases, which are no test of the changes, it grew the metal in 19 of the 24 that did (RPBE in 4, and rev-vdW-DF2 in 2 if every adsorbate crowds every other), and wrongly in 3 of the 11 that didn't. It was off by 78 K (16%; +58 K) in 18 lowest reported temperatures of growth, against 47 K for guessing, and by 267 K (50%; +255 K) in 8 of decomposition, or 126 K (24%; +37 K) with graphite, against 86 K. Temperatures outside 50 to 650 °C count as those ends, and without graphite 9 of the 15 precursors didn't decompose below 650 °C. Most of the processes that grew the metal burn the ligands of Ru, Rh or Ir, and none confirms the model's growth from a chloride, or of a silicide or an aluminide.", "The model also missed our pass mark on published processes for Co, Cu, Ni, Pt, W and four nitrides, with no silicide or aluminide among them. They were listed beforehand, but the model was then changed after runs on closely related cycles, and a few weren't calculated. In rev-vdW-DF2 it grew the metal in 13 of 15 that did (7 if every adsorbate crowds every other, and 4 in RPBE), though two of those were only a Cu precursor's own decomposition. The count stayed at 13 until more of nitrogen's steps were added, which made it 14, but that came after these results had been seen, so the gain is no test. It grew the metal in just 2 of 12 more that had been set aside as poorer tests. It grew a conducting nitride in 2 of 10 that did, and only from 450 °C. Of 28 that gave an oxide, another nitride or nothing, it wrongly grew the conductor in 11 (4 with that crowding), and nothing in 14. With O₂ or O₃ as the only co-reactant, all 12 processes of Co, Cu, Ni and W really gave oxides, but it gave the metal in 7. It was off by a mean 122 K (23% of the absolute temperature; +89 K with its sign) in 11 lowest reported temperatures of growth, most of all on the nitrides, against 79 K for guessing their median. In 11 temperatures of decomposition, many only bounds and none on Cu or Ni, it was off by 264 K (51%; +264 K), or 135 K (26%; +84 K) with graphite, against 66 K. Those figures count as 650 °C the 2 that didn't grow below that, and the 7 that didn't decompose (1 with graphite).", "Against the tabulated enthalpies of 26 whole reactions of 12 precursors (halides, carbonyls and RuO₄), for each molecule of precursor, the mean absolute error was 1.57 eV (47% of the mean size) in rev-vdW-DF2, 1.59 (47%) in r²SCAN+rVV10, 1.94 (57%) in optB88-vdW and 1.76 (52%) in RPBE. Every one was too far uphill in every method, so the methods' spread doesn't show this error. VASP repeated three of them in all but RPBE, and was a further 0.05 to 0.36 eV uphill (2% to 13% of the error). In rev-vdW-DF2, 93 differences between them of over 0.3 eV (5.1 on average) were 15% off, and 95% had the right sign. So rev-vdW-DF2 missed our pass mark (0.5 eV and 15%). For 3 that burn two precursors' ligands, the mean absolute error was 5.53 eV (8.9% of the mean size) in rev-vdW-DF2, 4.46 (7.1%) in r²SCAN+rVV10, 5.67 (9.1%) in optB88-vdW and 4.88 (7.8%) in RPBE. So rev-vdW-DF2 missed our pass mark (the same).", "Against 15 barriers of small molecules on Ru, Rh, Ir and NiAl, derived from measurements (three are those of functionals that match molecular beams, one of them RPBE), the mean absolute error was 0.41 eV (46% of the mean size) in rev-vdW-DF2, 0.50 (55%) in r²SCAN+rVV10, 0.35 (39%) in optB88-vdW and 0.16 (18%) in RPBE. On average rev-vdW-DF2 put the 7 from the gas 0.56 eV (77%) too low, the 5 splittings on the surface 0.29 eV (31%) too low and the 3 recombinations 0.28 eV (22%) too high. In rev-vdW-DF2, 29 differences between them of over 0.2 eV (0.87 on average) were 58% off, and 86% had the right sign. So rev-vdW-DF2 missed our pass mark (0.2 eV and 25%, with differences under 50% off and 85% right in sign). RPBE met it. Trends between faces are barely tested. No measured case had a halogen, a precursor or a large ligand, or was on Mo or a silicide.", "Against 9 binding energies of H, O and small molecules on Ru, Rh and Ir, derived from measurements, the mean absolute error was 0.33 eV (29% of the mean size) in rev-vdW-DF2, 0.49 (43%) in r²SCAN+rVV10, 0.33 (29%) in optB88-vdW and 0.29 (25%) in RPBE. In rev-vdW-DF2, all of them were too strong. RPBE's error is mostly that of NH₃ and two alkanes, which it binds too weakly or not at all. In rev-vdW-DF2, 7 differences between them of over 0.2 eV (0.61 on average) were 25% off, and 100% had the right sign. So rev-vdW-DF2 missed our pass mark (0.2 eV and 25%, with differences under 50% off and 85% right in sign). Trends between faces are barely tested. No measured case had a halogen, a precursor or a large ligand, or was on Mo or a compound."], "this_network": {"fragments": 39, "steps": {"with a saddle": 55, "with no saddle on their lowest proposed path": 3, "with an estimated top": 3, "dropped, since a fragment of theirs falls apart by itself": 2}, "layers": 11}, "how_steps_are_given": "Each functional's list is the reaction energy and the barrier (electronic, in eV), and log10 of the rate constant per second at 200, 300 and 400 °C. All are for the bare face, and count from reactants that lie apart, so crowding changes them. A rate is the constant times each reactant's coverage, and a landing's is for one site at its dose's pressure. The bonds and the prefactor are rev-vdW-DF2's, and the prefactor goes with the electronic barrier at 300 °C. The lists of fastest steps rank only scissions, chosen transfers and desorption, and not additions or most other reverse steps, which may be faster.", "cycle": {"simulation": "rev-vdW-DF2's at 275 °C", "outcome": "unlimited growth, with solid CoCl2 favoured", "its last cycle's balance for each Co atom, to two figures, without traces but with side reactions, which an endless supply of gas can make huge": "0.56 [CoCl2]2(g) + 430 HCHO(g) → Co(s) + 0.12 CoCl2(g) + 0.51 Cl2(g) + 430 CO(g) + 430 H2(g) + 0.98 HCl(g)", "doubt": "For its gases to leave at 275 °C, the model's crowding has to weaken their binding: Cl2's by at least 2.9 eV. On a real face they may stay, or react in another way.", "route": "One closed route along that cycle's net flows, for one unit of Co. Others run beside it, so its net reaction needn't be the balance.", "net": {"reaction": "1/2 [CoCl2]2(g) + HCHO(g) → Co(s) + CO(g) + 2 HCl(g)", "electronic energy, and free energy at 200, 300 and 400 °C with each gas at 1 bar, in eV": {"rev-vdW-DF2": [-0.31, -1.26, -1.42, -1.59], "r²SCAN+rVV10": [0.26, -0.69, -0.85, -1.02], "optB88-vdW": [-0.17, -1.12, -1.29, -1.45], "RPBE": [-0.05, -1.01, -1.17, -1.34]}, "agreement": "The functionals agree on the sign at 300 °C, where they differ by up to 0.57 eV, or 48% of its mean size.", "by_other_methods": {"about": "Enthalpy at 298 K, partly from measurement. The gases and the solid's free atoms are in each method, in Gaussians, with rev-vdW-DF2's vibrations. The atoms condense by their elements' measured enthalpies of sublimation (CRC Handbook, 2000), and a compound forms from its elements in rev-vdW-DF2. It has no spin–orbit coupling, whose lowering of a heavy atom would put deposition further downhill. No rate or simulation uses it. Against the tabulated enthalpies of 12 reductions of gaseous halides and oxides by H₂, the mean absolute error was 0.46 eV (20% of the mean size) in ωB97M-V, 0.55 (23%) in ωB97M(2) and 0.35 (15%) in CCSD(T). So ωB97M-V missed our pass mark (0.5 eV and 15%). On the 26 reactions by which the slabs' methods were checked, the mean absolute error was 0.72 eV (21% of the mean size) in ωB97M-V, 0.85 (25%) in ωB97M(2) and 0.32 (9.4%) in CCSD(T). On the 3 that burn ligands, the mean absolute error was 1.68 eV (2.7% of the mean size) in ωB97M-V, 1.68 (2.7%) in ωB97M(2) and 0.32 (2.1%) in CCSD(T) (on the 1 that gave a value). No scored case had Rh or Ir. The double hybrid ωB97M(2) can break down on Ni and Co complexes: it gives 4.0 eV for Ni(CO)4 → Ni + 4 CO, over twice CCSD(T)'s 1.9. No scored case had Co.", "enthalpy_at_25_°C_eV": {"ωB97M-V": -0.25, "ωB97M(2)": -0.16}}}, "doses": [{"dose": "CoCl2", "sum": "1/2 [CoCl2]2(g) → Co(s) + 2 Cl*", "steps": [{"step": "[CoCl2]2(g) → 2 CoCl2*", "times": "1/2", "rev-vdW-DF2": [-5.22, 0.0, 3.7, 3.6, 3.3], "r²SCAN+rVV10": [-4.8, 0.0, 3.7, 3.5, 2.7], "optB88-vdW": [-5.14, 0.0, 3.7, 3.6, 3.1], "RPBE": [-2.94, 0.0, 3.1, 1.4, 0.1]}, {"step": "CoCl2* → CoCl* + Cl*, with no saddle by assumption", "note": "Many starts of CoCl2* fell apart as they relaxed on the learned potential PET-MAD, so the simulation lets it split and rejoin with no saddle, beside any path that has one. DFT didn't test that.", "reaction_energy_eV": {"rev-vdW-DF2": 0.04, "r²SCAN+rVV10": -0.18, "optB88-vdW": 0.05, "RPBE": -0.19}}, {"step": "CoCl* → Co* + Cl*", "rev-vdW-DF2": [-0.14, 0.14, 10.5, 10.8, 11.0], "r²SCAN+rVV10": [-0.17, 0.06, 11.4, 11.5, 11.6], "optB88-vdW": [-0.09, 0.18, 10.1, 10.4, 10.6], "RPBE": [0.21, 0.5, 6.7, 7.6, 8.3], "bonds_at_the_saddle": "Co–Cl 3.10 Å", "log10_prefactor": 12.0}, {"step": "Co* → Co(s)", "reaction_energy_eV": {"rev-vdW-DF2": -1.03, "r²SCAN+rVV10": -0.95, "optB88-vdW": -0.98, "RPBE": -0.94}}]}, {"dose": "HCHO", "sum": "HCHO(g) + 2 Cl* → CO(g) + 2 HCl(g)", "steps": [{"step": "HCHO(g) → HCHO*", "rev-vdW-DF2": [-1.11, 0.0, 5.2, 5.1, 5.1], "r²SCAN+rVV10": [-1.34, 0.0, 5.2, 5.1, 5.1], "optB88-vdW": [-1.03, 0.0, 5.2, 5.1, 5.1], "RPBE": [-0.25, 0.0, 3.3, 3.0, 2.8]}, {"step": "HCHO* → HCO* + H*", "rev-vdW-DF2": [-0.28, 0.19, 12.0, 12.2, 12.3], "r²SCAN+rVV10": [-0.18, 0.27, 11.2, 11.5, 11.8], "optB88-vdW": [-0.26, 0.23, 11.6, 11.9, 12.1], "RPBE": [-0.24, 0.23, 11.6, 11.9, 12.1], "bonds_at_the_saddle": "C–H 1.54 Å", "log10_prefactor": 13.9}, {"step": "HCO* → CO* + H*", "rev-vdW-DF2": [-1.08, 0.18, 11.8, 12.1, 12.3], "r²SCAN+rVV10": [-1.0, 0.28, 10.7, 11.2, 11.5], "optB88-vdW": [-1.05, 0.18, 11.8, 12.0, 12.3], "RPBE": [-1.19, 0.15, 12.1, 12.3, 12.5], "bonds_at_the_saddle": "C–H 1.12 Å", "log10_prefactor": 13.6}, {"step": "CO* → CO(g)", "rev-vdW-DF2": [1.79, 1.79, -2.8, 0.4, 2.6], "r²SCAN+rVV10": [1.69, 1.69, -1.8, 1.2, 3.3], "optB88-vdW": [1.71, 1.71, -2.0, 1.0, 3.2], "RPBE": [1.22, 1.22, 3.2, 5.3, 6.8], "log10_prefactor": 16.1}, {"step": "Cl* + H* → HCl*", "times": "2", "note": "Its top isn't a converged saddle, but is held where a learned potential's was.", "rev-vdW-DF2": [1.83, 1.92, -7.1, -3.4, -0.8], "r²SCAN+rVV10": [2.1, 2.21, -10.1, -5.9, -3.0], "optB88-vdW": [1.77, 1.89, -6.7, -3.1, -0.6], "RPBE": [1.57, 1.78, -5.5, -2.1, 0.2], "log10_prefactor": 13.5}, {"step": "HCl* → HCl(g)", "times": "2", "rev-vdW-DF2": [0.23, 0.23, 11.6, 11.9, 12.1], "r²SCAN+rVV10": [0.3, 0.3, 10.9, 11.3, 11.5], "optB88-vdW": [0.25, 0.25, 11.4, 11.7, 11.9], "RPBE": [-0.18, 0.0, 13.0, 13.1, 13.1], "log10_prefactor": 13.9}]}]}, "competing_reactions": {"fastest_steps_of_each_reactant_and_ligand": {"CoCl2*": [{"step": "CoCl2* → CoCl* + Cl*, with no saddle by assumption", "values": "as above"}, {"step": "CoCl2* → CoCl* + Cl*", "rev-vdW-DF2": [0.04, 0.23, 10.1, 10.5, 10.9], "r²SCAN+rVV10": [-0.18, 0.1, 11.5, 11.7, 11.8], "optB88-vdW": [0.05, 0.25, 9.9, 10.4, 10.7], "RPBE": [-0.19, 0.29, 9.6, 10.1, 10.5], "bonds_at_the_saddle": "Co–Cl 2.83 Å", "log10_prefactor": 12.6}, {"step": "CoCl2* → CoCl2(g)", "rev-vdW-DF2": [3.39, 3.39, -18.4, -12.3, -8.0], "r²SCAN+rVV10": [3.11, 3.11, -15.4, -9.8, -5.9], "optB88-vdW": [3.31, 3.31, -17.6, -11.6, -7.4], "RPBE": [1.99, 1.99, -3.5, 0.0, 2.5], "log10_prefactor": 17.5}], "HCHO*": [{"step": "HCHO* → HCO* + H*", "values": "as above"}, {"step": "HCHO* → HCHO(g)", "rev-vdW-DF2": [1.11, 1.11, 5.7, 7.7, 9.0], "r²SCAN+rVV10": [1.34, 1.34, 3.2, 5.6, 7.3], "optB88-vdW": [1.03, 1.03, 6.6, 8.4, 9.6], "RPBE": [0.25, 0.25, 13.0, 13.1, 13.1], "log10_prefactor": 17.4}, {"step": "HCHO* → CH2* + O*", "rev-vdW-DF2": [-0.72, 0.66, 6.4, 7.5, 8.4], "r²SCAN+rVV10": [-0.55, 0.71, 5.8, 7.1, 8.0], "optB88-vdW": [-0.73, 0.66, 6.4, 7.5, 8.4], "RPBE": [-0.59, 0.75, 5.4, 6.7, 7.7], "bonds_at_the_saddle": "C–O 1.81 Å", "log10_prefactor": 13.3}]}, "the_precursor_alone": {"about": "One dose and purge of the precursor on the clean face at 400 °C, in rev-vdW-DF2's simulation.", "gases_given_off_less_taken_up_per_nm2": {"CoCl2(g)": -11, "Cl2(g)": 9.1, "[CoCl2]2(g)": -1.3}, "left_on_each_nm2": {"Cl*": 8.2}, "doubt": "For its gases to leave at 400 °C, the model's crowding has to weaken their binding: Cl2's by at least 2.4 eV. On a real face they may stay, or react in another way.", "one_of_its_routes": "CoCl2(g) → Co(s) + Cl2(g)", "steps": [{"step": "CoCl2(g) → CoCl2*", "rev-vdW-DF2": [-3.39, 0.0, 1.3, 2.7, 3.5], "r²SCAN+rVV10": [-3.11, 0.0, 2.1, 3.2, 3.7], "optB88-vdW": [-3.31, 0.0, 1.7, 3.0, 3.6], "RPBE": [-1.99, 0.0, 3.7, 3.8, 3.8]}, {"step": "CoCl2* → CoCl* + Cl*, with no saddle by assumption", "values": "as above"}, {"step": "CoCl* → Co* + Cl*", "values": "as above"}, {"step": "2 Cl* → Cl2(g)", "note": "No minimum was found for Cl2*, whose pieces stand for it.", "rev-vdW-DF2": [4.75, 4.75, -34.1, -25.4, -19.3], "r²SCAN+rVV10": [5.43, 5.43, -41.4, -31.4, -24.5], "optB88-vdW": [4.73, 4.73, -33.9, -25.2, -19.2], "RPBE": [3.79, 3.79, -23.9, -17.0, -12.2], "log10_prefactor": 16.3}, {"step": "Co* → Co(s)", "values": "as above"}]}, "by_thermodynamics": {"about": "Each reactant's most favourable overall reaction by itself or with the film, whatever its rate, among the calculated solids and this network's gases, by rev-vdW-DF2's free energy at 300 °C.", "CoCl2": {"reaction": "[CoCl2]2(g) → 2 CoCl2(s)", "electronic energy, and free energy at 200, 300 and 400 °C with each gas at 1 bar, in eV": {"rev-vdW-DF2": [-2.24, -1.0, -0.76, -0.52], "r²SCAN+rVV10": [-3.19, -1.95, -1.71, -1.47], "optB88-vdW": [-2.57, -1.34, -1.09, -0.85], "RPBE": [-0.48, 0.75, 1.0, 1.24]}, "agreement": "The functionals disagree on the sign at 300 °C, where they differ by up to 2.71 eV, or 238% of its mean size."}, "HCHO": {"reaction": "HCHO(g) → 1/2 CO2(g) + 1/2 CH4(g)", "electronic energy, and free energy at 200, 300 and 400 °C with each gas at 1 bar, in eV": {"rev-vdW-DF2": [-1.35, -1.21, -1.19, -1.17], "r²SCAN+rVV10": [-1.45, -1.31, -1.29, -1.28], "optB88-vdW": [-1.33, -1.19, -1.17, -1.15], "RPBE": [-1.36, -1.22, -1.21, -1.19]}, "agreement": "The functionals agree on the sign at 300 °C, where they differ by up to 0.12 eV, or 10% of its mean size."}}, "decomposition_in_the_gas": {"method": "Single points in Gaussian bases in our DFT code, on PBE0-D3(BJ) structures, for the single steps that a search with the learned potential OrbMol-v2 found likeliest. Saddles have transition-state theory's rates, and bonds that break without one a ceiling, from rejoining at every collision. The rates are for 10 Pa of the vapour in 100 Pa of N2, and are forward ones alone, so less is lost where the products rejoin. Surfaces, chains and routes of several steps aren't counted, and can be far faster. Against 5 measured rates of silanes' and aluminium alkyls' eliminations at high pressure, the rates were off by a mean factor of 18.1 in ωB97M-V, 19.8 in PBE0-D3(BJ) and 86.0 in r²SCAN-D4. As free-energy barriers, in ωB97M-V, 8 differences between them of over 0.2 eV (0.68 on average) were 29% off, and 100% had the right sign. So ωB97M-V missed our pass mark (tenfold, with differences under 50% off and 85% right in sign). No transition metal's rate was checked, nor the slowing at low pressure. These rates aren't in the simulation.", "CoCl2": {"fastest_at_400_°C": "CoCl2 → CoCl + Cl", "doubts": ["The splitting of Co2Cl4 isn't counted as decomposition. In ωB97M-V, under 0.1% of the formula units in 10 Pa are single CoCl2 at 100 °C, and 99.2% at 400 °C. The total lacks their reactions with each other, and the oligomers' own channels."], "log10 of a ceiling on the calculated channels' forward rate per second at 200, 300 and 400 °C": {"ωB97M-V": [-34.8, -26.1, -20.5], "PBE0-D3(BJ)": [-35.9, -26.8, -21.1], "r²SCAN-D4": [-36.8, -27.6, -21.7], "ωB97M(2)": [-34.3, -25.6, -20.1], "CCSD(T)": [-36.7, -27.6, -21.9]}}, "HCHO": {"fastest_at_400_°C": "HCHO → CO + H2", "log10 of the calculated channels' forward rate per second at 200, 300 and 400 °C": {"ωB97M-V": [-27.2, -20.6, -16.0], "PBE0-D3(BJ)": [-26.6, -20.1, -15.5], "r²SCAN-D4": [-25.1, -18.9, -14.5], "ωB97M(2)": [-28.1, -21.3, -16.5], "CCSD(T)": [-27.1, -20.5, -15.9]}}}}, "simulated_growth": {"about": "Simulated every 25 °C. Growth is the metal's atoms a nm² in the last cycle, and counts from 0.15. It's unlimited, as in chemical vapour deposition, if it's over 30 or if a dose of the precursor by itself still deposits over a quarter as much after 200 to 1,900 s of it, on the shared steps, which lack any traps or routes that this cycle's add. That deposit may then still be changing, by tenfold or more. What one reactant deposits otherwise is named at about that share, and etching is a net loss of the metal. Such rates assume an endless supply of gas. Self-limited growth needn't be saturated, since the cycle may clear the residues that stop a reactant by itself. A window is where growth is self-limited, the metal's share of the deposit is within 9 at.% of the film's, the precursor doesn't go on depositing with its residues, and no foreign solid is named. One is named only if it's favoured at the end of every dose (in unlimited growth, of the precursor's), among the elements and the incomplete set of compounds, nearly all binary, that were calculated. The face also has to hold over one atom a nm² of each of its foreign elements, even if only in whole ligands, so a solid may be favoured within a window too. Of several, the one that gains most for each of its atoms is named, though another may be more stable. All four functionals put every checked deposition from a halide, a carbonyl or RuO4 too far uphill, by about half of its enthalpy's mean size, so a lack of growth, or etching, may be false even where they agree.", "doubt": "For this halide the functionals may err downhill. rev-vdW-DF2's enthalpy of 1/2 [CoCl2]2(g) → Co(s) + Cl2(g) at 25 °C is 0.99 eV, 40% under ωB97M-V's 1.66 (which uses the metal's measured sublimation), and optB88-vdW's is near it. So their growth, above all by the precursor alone, may be false or begin too cold. With no Hubbard U, rev-vdW-DF2 forms CoO from its elements with a static energy of -1.58 eV, 32% less in size than r²SCAN+rVV10's -2.33, so it may miss an oxide. In rev-vdW-DF2 CoCl2's dose is over 10,000 times its vapour pressure at 50 to 225 °C, so it would probably just condense there. The model doesn't let it, so any growth there may be false. Near or below the simulated amounts of C*, DFT's layers rebuild the face or react, so their saturation is unsure, and a real face may go on reacting.", "rev-vdW-DF2": {"outcomes": {"50 to 100 °C": "no growth of Co", "125 to 175 °C": "no growth of Co, with solid CoCl2 favoured", "200 to 250 °C": "no growth of Co", "275 °C": "unlimited growth, with solid CoCl2 favoured", "300 to 350 °C": "unlimited growth", "375 to 650 °C": "unlimited growth, with solid C favoured"}, "°C": [100, 150, 200, 250, 300, 350, 400], "Co in a cycle": [0, 0, 0.006, 0.071, 0.34, 2.1, 7.4], "Co from the precursor alone": [0, 0, 0, 0.024, 0.23, 1.8, 9.1], "at_250_°C_where_the_cycles_give_no_growth": {"left_on_each_nm2": {"Cl*": 9.2}, "most_limiting_step": "Cl* + H* → HCl*, in the dose and purge of HCHO. Its barrier on the bare face is 1.92 eV. Made ten times faster both ways, it raises the growth a few cycles later from 0.071 to 0.3, the most of 13 tried that pile up no residue. Over the last 20 of 200 more cycles the mean growth is 0.3 with that haste, and 0.071 without."}}, "r²SCAN+rVV10": {"outcomes": {"50 to 225 °C": "no growth of Co, with solid CoCl2 favoured", "250 to 400 °C": "no growth of Co", "425 °C": "self-limited growth", "450 to 550 °C": "self-limited growth, with solid C favoured", "575 to 650 °C": "no growth of Co, with solid C favoured"}, "°C": [100, 150, 200, 250, 300, 350, 400], "Co in a cycle": [0, 0, 0, 0, 0, 0.021, 0.11], "Co from the precursor alone": [0, 0, 0, 0, 0, 0, 0], "at_400_°C_where_the_cycles_give_no_growth": {"left_on_each_nm2": {"Cl*": 7.9, "C2*": 0.056}, "most_limiting_step": "Cl* + H* → HCl*, in the dose and purge of HCHO. Its barrier on the bare face is 2.21 eV. Made ten times faster both ways, it raises the growth a few cycles later from 0.11 to 0.63, the most of 20 tried that pile up no residue. Over the last 20 of 200 more cycles the mean growth is 0.64 with that haste, and 0.11 without."}}, "optB88-vdW": {"outcomes": {"50 to 250 °C": "no growth of Co, with solid CoCl2 favoured", "275 to 300 °C": "no growth of Co", "325 to 400 °C": "unlimited growth", "425 to 650 °C": "unlimited growth, with solid C favoured"}, "°C": [100, 150, 200, 250, 300, 350, 400], "Co in a cycle": [0, 0, 0, 0.017, 0.08, 0.44, 1.5], "Co from the precursor alone": [0, 0, 0, 0.0066, 0.057, 0.33, 1.0], "at_300_°C_where_the_cycles_give_no_growth": {"left_on_each_nm2": {"Cl*": 8.3}, "most_limiting_step": "2 Cl* → Cl2(g), in the dose and purge of CoCl2. Its barrier on the bare face is 4.73 eV. Made ten times faster both ways, it raises the growth a few cycles later from 0.08 to 0.35, the most of 10 tried that pile up no residue. Over the last 20 of 200 more cycles the mean growth is 0.35 with that haste, and 0.08 without."}}, "RPBE": {"outcomes": {"50 to 650 °C": "no growth of Co"}, "°C": [100, 150, 200, 250, 300, 350, 400], "Co in a cycle": [0, 0, 0, 0, 0, 0, 0.0077], "Co from the precursor alone": [0, 0, 0, 0, 0, 0, 0], "at_400_°C_where_the_cycles_give_no_growth": {"left_on_each_nm2": {"Cl*": 3.8, "O*": 0.31}, "most_limiting_step": "Cl* + H* → HCl*, in the dose and purge of HCHO. Its barrier on the bare face is 1.78 eV. Made ten times faster both ways, it raises the growth a few cycles later from 0.0077 to 0.074, the most of 16 tried that pile up no residue. Over the last 20 of 200 more cycles the mean growth is 0.074 with that haste, and 0.0079 without."}}, "rev-vdW-DF2, if every adsorbate crowds every other": {"50 to 100 °C": "no growth of Co", "125 to 200 °C": "no growth of Co, with solid CoCl2 favoured", "225 to 275 °C": "no growth of Co", "300 to 425 °C": "unlimited growth", "450 to 650 °C": "unlimited growth, with solid C favoured"}, "rev-vdW-DF2, if a metal atom can join or leave the film with one halogen, as at a kink": {"50 to 175 °C": "no growth of Co, with solid CoCl2 favoured", "200 to 250 °C": "no growth of Co", "275 °C": "unlimited growth, with solid CoCl2 favoured", "300 to 350 °C": "unlimited growth", "375 to 650 °C": "unlimited growth, with solid C favoured"}}, "one_simulated_cycle": {"about": "Cycle 41 of rev-vdW-DF2's simulation at 275 °C, on each nm². Only the largest amounts are given.", "doses": [{"dose": "CoCl2", "gases_given_off_less_taken_up": {"CoCl2(g)": -0.18, "[CoCl2]2(g)": -0.088, "Cl2(g)": 0.079}, "left_after_its_purge": {"Cl*": 9.2}}, {"dose": "HCHO", "gases_given_off_less_taken_up": {"HCHO(g)": -68, "CO(g)": 68, "H2(g)": 68, "CoCl2(g)": 0.2, "HCl(g)": 0.15}, "left_after_its_purge": {"Cl*": 8.7}}]}, "simulated_window_up_to_400_°C": {"rev-vdW-DF2": "none", "r²SCAN+rVV10": "none", "optB88-vdW": "none", "RPBE": "none", "agreement": "No functional has one.", "rev-vdW-DF2, if every adsorbate crowds every other": "none", "rev-vdW-DF2, if a metal atom can join or leave the film with one halogen, as at a kink": "none"}}